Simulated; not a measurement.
{"fragment": "SiH3CH3", "formula": "SiCH6", "covered_by": "F*, 8 in the cell, or 5.1 a nm²", "face": "IrSi(011)", "about": "Part of a network of reactions for the thermal atomic layer deposition of IrSi on itself. The slab was cut from the crystal at rev-vdW-DF2's lattice (a = 5.556, b = 3.295, c = 6.265 Å), and is 7.4 Å thick, with its lowest 50% of atoms held and Si outermost. In rev-vdW-DF2 it had the lowest surface energy, by only 1 to 3%, of 38 endings of 9 low-index faces that aren't polar, each in its smallest cell, at chemical potentials midway between those of the film's equilibria with its two neighbouring solids. In rev-vdW-DF2's tests of this slab with Cl, CO and an adatom, a finer k-mesh than the energies' moved an energy of adsorption by up to 0.03 eV (1.6%), and more held layers by 0.07 eV (4.1%), where the percentages are of those energies' mean size.", "method": "Plane-wave PAW DFT in our DFT code. rev-vdW-DF2 made the structures and vibrations, from starts that learned potentials proposed, and r²SCAN+rVV10, optB88-vdW and RPBE are single points on those structures. optB88-vdW is close kin to rev-vdW-DF2, so their agreement shows little. RPBE has no dispersion, so it binds large fragments too weakly, to the slab and to each other. A star marks what is adsorbed. Energies are electronic, with no zero-point energy unless they say so. PET-MAD ran with D3 dispersion. The slab is Ir48Si48, with its lowest 48 atoms held, in a cell of 1.57 nm² by 25 Å, with a dipole correction. Its k-mesh is 2×2 shifted for structures and 2×2 shifted for energies, which are extrapolated from a Gaussian smearing of 0.2 eV. Each energy had a search for lower electronic states. rev-vdW-DF2's also tested for a magnet, and the other methods have spin only where it found one. In a bond or a structure the slab's atoms are marked (s) and the layer's (l), and z is from the slab's highest atom under the layer alone. Atoms count as bonded within 1.22 times the sum of their covalent radii plus 0.1 Å, and hollows of different stacking aren't told apart. Wavenumbers are with the slab held still, so by the reduced mass the stretch of a bond to one of its atoms is too low, by up to about half where that atom is much the lighter. The layer is held still too, so the stretch of a heavy atom's bond to one of its light atoms can be several times too low. The layer's copies are spectators, and whatever the equation names is added to them. Every structure has that same count, which stay whole on the slab but are arranged anew, and its energy is taken against the layer alone, as its own search arranged it, which needn't be the lowest way. What is added can squeeze the spectators into the rest of a small cell, which can cost more than on a wide face at this coverage. Only a metal atom that is added, bare or in a complex, may bond to spectators, and not if one of its ligands is their like. Any other bond to one counts as another species, and so as another step. Whether such a layer would form, or last at a process's temperature, isn't tested here.", "the_layer_alone_in_rev-vdW-DF2": {"copies_by_their_bonds": {"F to 1 Si": 8}}, "known_errors": ["Against 9 binding energies of H, O and small molecules on Ru, Rh and Ir, derived from measurements, the mean absolute error was 0.33 eV (29% of the mean size) in rev-vdW-DF2, 0.49 (43%) in r²SCAN+rVV10, 0.33 (29%) in optB88-vdW and 0.29 (25%) in RPBE. In rev-vdW-DF2, all of them were too strong. RPBE's error is mostly that of NH₃ and two alkanes, which it binds too weakly or not at all. In rev-vdW-DF2, 7 differences between them of over 0.2 eV (0.61 on average) were 25% off, and 100% had the right sign. So rev-vdW-DF2 missed our pass mark (0.2 eV and 25%, with differences under 50% off and 85% right in sign). Trends between faces are barely tested. No measured case had a halogen, a precursor or a large ligand, or was on Mo or a compound.", "That check is of clean faces. Among spectators only two values were checked, water's binding among O on Ru and CO's barrier to burning among O on Rh (with 0.44 of a layer, against the measured 0.5), and the mean absolute error was 0.18 eV (20% of the mean size) in rev-vdW-DF2, 0.33 (37%) in r²SCAN+rVV10, 0.18 (21%) in optB88-vdW and 0.27 (30%) in RPBE. These are too few for a pass.", "A lower arrangement may exist. A fragment that is no step's reactant has seldom had such a start.", "Of 161 random states and tops on covered faces, a search twice as long from another seed found one lower by over 0.1 eV for 29 (18%), by 1.12 eV at most, and only a higher one for 25. It found one for 1 of the 2 that had none.", "In 14 random cases with no spin in the narrower cells, VASP's r²SCAN+rVV10 gave the saddles' heights over their two ends within 0.008 eV of this program's on average (1.0% of their mean size), and 0.04 eV at worst."], "search": "The learned potential PET-MAD relaxed 56 starts, and then 48 changes to the lowest. The starts brought the free molecule down onto the layer or into a hole in it, or took its poses from the clean face, so a lower form may lie behind a barrier. Some were set aside, as it broke up (5 starts); a spectator rose out of contact with the slab (2 starts). Another learned potential relaxed the lowest again. DFT relaxed 6 of the proposed structures.", "reaction": "SiH3CH3(g) → SiH3CH3*", "its_energy_eV": {"covered": {"rev-vdW-DF2": -0.74, "r²SCAN+rVV10": -0.81, "optB88-vdW": -0.81, "RPBE": 0.01, "range": "0.82 eV, 138% of their mean size (0.07 eV without RPBE)", "signs": "too near zero to tell"}}, "entrance": "PET-MAD pressed the molecule through the layer onto the slab and lifted it off in several ways, and DFT relaxed only the highest point of the lowest one or two, with the height of its centre held and springs that keep its bonds from stretching far, which can raise it. A point whose layer then moved by over 0.8 Å is passed over, so the easiest way in may be lower. It lay 4.1 Å from the slab, and at -0.16 eV against the free molecule in rev-vdW-DF2. So no clear barrier over the gas was seen, but the potential may hide one further in.", "in_rev-vdW-DF2": {"bonded": "H to 1 Ir", "bonds_to_the_slab_Å": {"H6–Ir(s)": [1.85]}, "own_bonds_Å": {"C1–H2": 1.1, "C1–H3": 1.1, "C1–H4": 1.1, "C1–Si5": 1.86, "Si5–H6": 1.59, "Si5–H7": 1.49, "Si5–H8": 1.48}, "bader_charge_e": 0.22, "bader_charges_e": {"C1": -0.75, "H2": 0.04, "H3": 0.06, "H4": 0.04, "Si5": 2.62, "H6": -0.53, "H7": -0.63, "H8": -0.62}, "work_function_eV": {"the_layer_alone": 6.68, "with_it": 6.09}, "wavenumbers_cm-1": "62 81 110 123 135 156 303 489 524 694 758 763 828 863 930 1243 1396 1402 1813 2188 2226 2953 3027 3054", "to_the_nearest_spectators_Å": ["H3–F(l) 2.68", "Si5–F(l) 3.17", "Si5–F(l) 3.27"], "structure_Å": "C1 0.00 0.00 3.01; H2 -0.91 0.01 2.41; H3 0.52 -0.96 2.87; H4 -0.30 0.08 4.07; Si5 1.12 1.43 2.61; H6 1.36 1.41 1.04; H7 0.54 2.78 2.81; H8 2.47 1.31 3.21; Ir(s) 2.02 1.41 -0.69; F(l) 0.11 -3.28 1.60; F(l) 2.93 -0.98 1.61; F(l) -1.89 2.18 1.58"}, "notes": ["So that value says nothing of the layer's effect, and isn't given."], "doubts": ["Some of these results are doubtful; see the notes after them."], "notes_on_the_results": {"doubts": ["On PET-MAD 7 of 56 starts of SiH3CH3* broke up, so it may split where it reaches the slab, as most of those starts put it in a ready hole in the layer. Its state is only the lowest that stayed whole."]}, "run_times": ["a search for a fragment's layers with the learned potential PET-MAD (120 atoms): 2,787 s on 16 vCPUs (AMD EPYC).", "anneals by molecular dynamics, and relaxations with a learned potential, and not DFT (104 atoms): 129 s on one shared H100.", "relaxations with a learned potential, and not DFT, 2 runs (104 to 112 atoms): 2 to 4 s each on one shared H100.", "rev-vdW-DF2 relaxation of a slab in our DFT code, 7 runs (104 to 112 atoms): 118 to 685 s each on 16 vCPUs (AMD EPYC, Intel Xeon).", "rev-vdW-DF2 single point on a slab in our DFT code, with a search for lower electronic states, 7 runs (104 to 112 atoms): 55 to 506 s each on 16 vCPUs (AMD EPYC, Intel Xeon).", "a search for a fragment's poses with the learned potential PET-MAD (104 atoms): 305 s on 16 vCPUs (AMD EPYC).", "a search for a fragment's poses among spectators with the learned potential PET-MAD (112 atoms): 814 s on 16 vCPUs (AMD EPYC).", "r²SCAN+rVV10 single point on a slab in our DFT code, with a search for lower electronic states, 4 runs (104 to 112 atoms): 204 to 270 s each on 16 vCPUs (AMD EPYC, Intel Xeon).", "optB88-vdW single point on a slab in our DFT code, with a search for lower electronic states, 4 runs (104 to 112 atoms): 58 to 106 s each on 16 vCPUs (AMD EPYC, Intel Xeon).", "RPBE single point on a slab in our DFT code, with a search for lower electronic states, 4 runs (104 to 112 atoms): 39 to 82 s each on 16 vCPUs (AMD EPYC, Intel Xeon).", "rev-vdW-DF2 force constants of an adsorbate by finite differences in our DFT code, 2 runs (112 atoms): 557 to 719 s each on 16 vCPUs (AMD EPYC, Intel Xeon).", "rev-vdW-DF2 relaxation with a molecule's height held in our DFT code, with the learned potential PET-MAD choosing the steps, 2 runs (112 atoms): 162 to 267 s each on 16 vCPUs (AMD EPYC)."]}